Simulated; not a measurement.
{"formula": "La2Ge2Si", "space_group": "C2/m", "property": "electric field gradients and quadrupole couplings", "method": {"name": "r²SCAN", "program": "dft", "known_error": "In our tests on 74 crystals, 83 quadrupole couplings of various elements lay typically 10% from the measured ones, and within 25% four times in five, though small ones can be far off."}, "notes": ["The gradients are for atoms at rest. Vzz is the tensor's principal value of largest size. A coupling is the size of eQVzz/h, for the isotope's tabulated quadrupole moment Q (Stone, IAEA, INDC(NDS)-0833, 2021). A site's number counts its element's sites in the structure's order."], "caution": "Some of these results are doubtful; see the notes after them.", "values": {"sites": {"La1": {"Vzz_1e21_V_per_m2": 8.15, "asymmetry": 0.0, "Vzz_axis": "towards a neighbouring Ge", "isotope": "139La", "quadrupole_coupling_size_MHz": 40.6, "highest_NQR_line_MHz": 8.7}, "La2": {"Vzz_1e21_V_per_m2": -2.14, "asymmetry": 0.41, "Vzz_axis": "at 51° to its shortest bond (to Ge)", "isotope": "139La", "quadrupole_coupling_size_MHz": 10.7, "highest_NQR_line_MHz": 2.25}, "Ge1": {"Vzz_1e21_V_per_m2": -11.0, "asymmetry": 0.09, "isotope": "73Ge", "quadrupole_coupling_size_MHz": 52.3, "highest_NQR_line_MHz": 8.71}, "Ge2": {"Vzz_1e21_V_per_m2": 6.27, "asymmetry": 0.62, "isotope": "73Ge", "quadrupole_coupling_size_MHz": 29.7, "highest_NQR_line_MHz": 4.79}, "Si": {"Vzz_1e21_V_per_m2": -3.54, "asymmetry": 0.89}}}, "structure": {"cell": {"a": 11.35, "b": 4.325, "c": 10.781, "beta": 110.82}, "sites": [["La", "4i", 0.0889, 0, 0.4016], ["La", "4i", 0.3005, 0, 0.8609], ["Ge", "4i", 0.0511, 0, 0.9147], ["Ge", "4i", 0.3456, 0, 0.3596], ["Si", "4i", 0.4452, 0, 0.1959]], "relaxed_in": "r²SCAN", "starting_structure": "a calculated one from the Alexandria database"}, "ground_state": {"method": "r²SCAN", "program": "dft", "energy_above_hull_meV_per_atom": 38, "magnetic_order": "none"}, "notes_on_the_results": {"notes": ["At Ge1, Ge2 and Si, a coarser mesh of k-points may change the gradient by up to a quarter, or by 0.04 × 10²¹ V/m² where it is small.", "Where the asymmetry is near 1, Vzz's sign and axis say little."]}, "run_times": {"this_property": ["r²SCAN single point with electric field gradients, 2 runs (10 atoms): 28 s (800 k-points) and 42 s (1,680 k-points) on 16 vCPUs (Intel Xeon)."]}}